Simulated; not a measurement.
{"formula": "BaMg2In3", "space_group": "Cmcm", "property": "optical response and colour of a metal", "method": {"name": "r²SCAN", "program": "dft", "known_error": "In our tests on 21 metals, its reflectance near 633 nm missed the measured one by 4 percentage points in the median, but by 19 to 28 in copper, TiN and AuAl₂, and in an earlier test by 38 in VN."}, "notes": ["The spectrum is that of independent particles, without local fields or spin–orbit coupling. The free electrons' damping isn't calculated, but taken as 0.1 eV. The transitions between bands are smeared by 0.1 eV, and their lifetimes, which would smooth peaks and dips, are left out.", "A reflectance is a flat surface's at normal incidence, and the colour is that of its mirror reflection in daylight. They and ε are means over polarisations. The film is free-standing and has that mean ε, and the sunlight is AM1.5G. The sphere is far smaller than the wavelength, and a value for a range is a mean over photon energy.", "The lowest plasmon is taken as the first energy at which ε₁ rises through zero with an ε₂ under 2, or under 5 if that zero is sharp. The strongest peak of energy loss can lie far higher. Over 8 eV ε₁ often grazes zero, so the plasmon can be many eV wide, and another zero could have counted. Its energy hasn't been tested against measurement."], "values": {"unscreened_plasma_energy_of_free_electrons_eV": 3.73, "least_unscreened_plasma_energy_over_polarisations_eV": 3.0, "polarisation_of_plasmon_and_onset": "along c", "lowest_plasmon_eV": 10.36, "interband_onset_eV": null, "reflectance_percent": {"450 nm": 67, "550 nm": 67, "633 nm": 66, "650 nm": 66}, "permittivity_at_633_nm": {"ε1": -10, "ε2": 27}, "interband_ε2": {"0.5 eV": 60, "0.75 eV": 41, "1 eV": 29, "1.25 eV": 34, "1.5 eV": 37, "2 eV": 26, "3 eV": 11, "5 eV": 3.0}, "plasmonic_quality_−ε1/ε2_at_633_nm": 0.38, "colour_CIELAB": {"L*": 85, "a*": 0, "b*": 0, "C*": 0}, "sunlight_absorbed_by_an_opaque_piece_percent": 34, "daylight_through_a_10_nm_film_percent": 18, "width_of_hyperbolic_range_eV": 0.0, "absorption_of_a_small_sphere_in_water_um2_per_um3": {"400 to 700 nm": 13, "700 to 1350 nm": 4.0}, "mean_interband_ε2_from_800_to_2500_nm": 38}, "structure": {"cell": {"a": 11.922, "b": 9.545, "c": 6.087}, "sites": [["Ba", "4c", 0, 0.1739, 0.25], ["Mg", "8e", 0.2835, 0, 0], ["In", "4c", 0, 0.5543, 0.25], ["In", "8g", 0.1826, 0.7743, 0.25]], "relaxed_in": "r²SCAN", "starting_structure": "a calculated one from the Alexandria database"}, "ground_state": {"method": "r²SCAN", "program": "dft", "energy_above_hull_meV_per_atom": 91, "magnetic_order": "none"}, "notes_on_the_results": {"notes": ["The free electrons' plasma energy is 3.73 eV (3.0 along a, 3.0 along b and 4.9 along c). The plasmon is given for light polarised along c, where the crystal conducts best. With the transitions between bands, the lowest plasmon lies at 10.36 eV, where that polarisation's ε₁ rises through zero and ε₂, with the free electrons' part, is 0.25.", "Up to 8 eV, the mean ε₂ of the transitions between bands has a local peak of 38 at 1.4 eV. For light polarised along c, the ε₂ of the transitions between bands is already over 1 at 0.3 eV, the lowest energy that is looked at, so no onset is given. A clear window, in which it stays under 1 just above the plasmon, is looked for only where the plasmon lies under 5 eV.", "The absorption of a small sphere of it in water has no strong, clear peak between 0.5 and 5 eV, but rises to 162 μm² per μm³ by 5 eV. The sphere's plasmon needs ε₁ near −3.5 and a small ε₂.", "From 0.84 eV to 1.51 eV, ε₁ is negative for one polarisation and positive for another. But to count as hyperbolic it has to be larger in size than ε₂ in both, and no such range is 0.05 eV wide. Within that stretch it comes nearest at 1.10 eV, where ε is 5.3 + 33i along a, 13 + 32i along b and −11 + 26i along c."]}, "run_times": {"this_property": ["r²SCAN single point with independent-particle optics (12 atoms, 192 k-points, 96-point k-mesh for the optics, 175 bands, k·p interpolation between the k-points): 93 s on 4 vCPUs (AMD EPYC)."]}}